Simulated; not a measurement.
{"formula": "TiNiSn", "space_group": "F-43m", "property": "the elastic constants, and the bulk, shear and Young's moduli, in a hybrid", "method": {"name": "small strains in a hybrid, starting from the crystal as relaxed in B3LYP", "program": "dft", "run_in": "B3LYP", "as_run": ["The DFT code strained the relaxed crystal in B3LYP. Its stresses are corrected for a coarse k-mesh by runs of r²SCAN."], "in_general": "The crystal is strained slightly along each independent direction, in the hybrid that relaxed it and its own magnetic order. Each cell's atoms are relaxed on a coarse k-mesh, and r²SCAN's change of stress on a fine one corrects for that, except in a magnetic or correlated insulator, or where a strain nearly closes r²SCAN's gap. The moduli are Hill's means at 0 K. The DFT code relaxes the crystal and each strained cell's atoms, and gives the stresses. Our own scripts combine them and fit the constants."}, "notes": ["The DFT code strained the relaxed crystal in B3LYP. Its stresses are corrected for a coarse k-mesh by runs of r²SCAN."], "values": {"bulk_modulus_in_GPa": 127, "shear_modulus_in_GPa": 68, "Young's_modulus_in_GPa": 173}, "structure": {"cell": {"a": 5.954}, "sites": [["Ti", "4a", 0, 0, 0], ["Ni", "4c", 0.25, 0.25, 0.25], ["Sn", "4b", 0.5, 0.5, 0.5]], "relaxed_in": "B3LYP", "starting_structure": "a calculated one from the Materials Project"}, "notes_on_the_results": {"notes": ["Elastic constants in GPa (atoms relaxed under strains of about 1%): C₁₁ = 219, C₁₂ = 81.4, C₄₄ = 67.5.", "A polycrystal, by Hill's mean: bulk modulus 127 GPa, shear modulus 68.0 GPa, Young's modulus 173 GPa, Poisson's ratio 0.27.", "Held at the hybrid's lattice and not its own, and with its atoms relaxed, r²SCAN gives a bulk modulus of 123 GPa and a shear modulus of 72.2 GPa."]}, "run_times": {"this_calculation": ["r²SCAN relaxation in a fixed cell for the elastic constants, 3 runs (3 atoms, 1,024 k-points): from 8 s (1 step) to 35 s (4 steps) on 4 vCPUs, summing to 78 s.", "B3LYP relaxation in a fixed cell for the elastic constants, 2 runs (3 atoms, 5×5×5 k-mesh, 3 steps): 29 to 32 s each on 16 vCPUs (AMD EPYC).", "r²SCAN single point for the elastic constants, 4 runs (3 atoms): from 4 s (5×5×5 k-mesh) to 15 s (1,024 k-points) on 4 vCPUs (Intel Xeon), summing to 37 s.", "Together these used 24 vCPU-minutes."]}}